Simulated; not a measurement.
{"formula": "FeGe2", "space_group": "I4/mcm", "property": "relaxed structure and ground state", "method": {"name": "r²SCAN", "program": "ABINIT 10.8.3", "in_general": "The crystal is relaxed with density functional theory in ABINIT, a plane-wave PAW code, using r²SCAN, a meta-GGA functional, with spin. DFT starts from a learned potential's guess (PET-MAD or PET-OMat) where that lies near the starting structure, and from the starting structure too where the guess goes far. A few collinear magnetic orders are tried wherever a moment survives, and the relaxation keeps the starting symmetry unless such an order lowers it. All this is at 0 K, for perfectly ordered crystals, without zero-point energy, spin–orbit coupling, a Hubbard U or long-range dispersion forces. ABINIT's PAW files are the JTH set, which was made with PBE.", "caveats": ["In our tests r²SCAN made most magnetic metals' net moments too large, a few by over half. A weak moment can be several times too large, and even a large one may not be real.", "r²SCAN puts the magnetic metals Cr, Fe and Co too low in energy beside many of their compounds, so one that has been made can seem unstable, most of all where that element is among its competing phases. In our tests, the formation energies of CoSb, Co₂P, Zr₂Co, HfCo₂, FeGe, FeSi and Cr₃Si lay about 0.1 to 0.2 eV per atom above measured ones, but those of Pt's alloys with Cr or Fe (CrPt₃, FePt, FePt₃ and Fe₃Pt) lay about as far below."]}, "notes": ["r²SCAN puts the magnetic metals Cr, Fe and Co too low in energy beside many of their compounds, so one that has been made can seem unstable, most of all where that element is among its competing phases. In our tests, the formation energies of CoSb, Co₂P, Zr₂Co, HfCo₂, FeGe, FeSi and Cr₃Si lay about 0.1 to 0.2 eV per atom above measured ones, but those of Pt's alloys with Cr or Fe (CrPt₃, FePt, FePt₃ and Fe₃Pt) lay about as far below.", "In our tests r²SCAN made most magnetic metals' net moments too large, a few by over half. A weak moment can be several times too large, and even a large one may not be real."], "structure": {"cell": {"a": 5.919, "c": 4.925}, "sites": [["Fe", "4a", 0, 0, 0.25], ["Ge", "8h", 0.1547, 0.6547, 0]], "relaxed_in": "r²SCAN", "starting_structure": "a calculated one from the Materials Project", "before_relaxation": {"space_group": "I4/mcm", "cell": {"a": 5.919, "c": 4.903}, "sites": [["Fe", "4a", 0, 0, 0.25], ["Ge", "8h", 0.1549, 0.6549, 0]]}}, "values": {"volume_Å3_per_atom": 14.38, "density_g_per_cm3": 7.74, "formation_energy_eV_per_atom": 0.103, "band_gap_eV": 0.0, "magnetic_order": "antiferromagnetic", "net_spin_moment_μB_per_formula_unit": 0.0, "largest_atomic_spin_moment_μB": 2.1}, "notes_on_the_results": {"notes": ["Relaxed FeGe₂: space group I4/mcm, 6 atoms in the primitive cell, 14.38 Å³ per atom, 7.74 g/cm³", "Neighbours: Fe has 2 Fe at 2.46 Å and 8 Ge at 2.56 Å. Ge has 4 Fe at 2.56 Å and 3 Ge (1 at 2.59 and 2 at 2.93 Å).", "Formation energy: 0.103 eV per atom, from ferromagnetic bcc Fe (space group Im-3m) and Ge (space group Fd-3m).", "Magnetism: antiferromagnetic, with no net moment. Spins are parallel out to 2.46 Å, and opposed in all of the Fe–Fe pairs at 4.19 Å and in all at 4.86 Å. The spins form alternating (100) layers, 3.0 Å apart. The moments within atomic spheres, whose radii are about 0.4 of each atom's shortest bond and so grow with it, are Fe ±2.10 μB.", "This is the lowest state found from 22 collinear starts. On one structure close to the final one, rougher runs with fewer k-points give the states these energies in meV per Fe, by the share of Fe–Fe pairs that are opposed: this order (none at 2.46 Å and all at 4.19 Å), −74; none at 2.46 Å and half at 4.19 Å, −41; parallel, 0; half at 2.46 Å and half at 4.19 Å, +117. With each relaxed and with the full k-points, this state lies 69 meV per Fe below parallel spins.", "Parallel spins gain 426 meV per Fe over the state without moments, to which they first led, when they are relaxed from the opposed order's symmetrised structure and larger moments. That shifts atoms by up to 0.03 Å, and the gain includes any tilts or other moves that come with it. The comparison of the orders is with that state.", "Band gap (r²SCAN): none, so it is a metal. Its electrons could fill whole bands, but these overlap the next by at least 0.84 eV. The density of states at the Fermi level, averaged over about 0.1 eV, is 0.15 per eV per atom."]}, "run_times": {"this_calculation": ["ABINIT, r²SCAN single point, 29 runs: from 89 s (6 atoms, 7×7×7 k-mesh, light settings) to 4.4 h (12 atoms, 128 k-points, spin-polarised, light settings) on 16 vCPUs, summing to 21 h.", "The learned potential PET-OMat, finite-difference Hessian to precondition DFT's relaxation, 9 runs: from 7 s (12 atoms) to 12 s (24 atoms) on 4 vCPUs, summing to 91 s.", "ABINIT, r²SCAN relaxation, 8 runs: from 4.4 min (6 atoms, 6×6×6 k-mesh, 4 steps) to 47 min (12 atoms, 120 k-points, spin-polarised, 4 steps) on 16 vCPUs, summing to 2.6 h.", "ABINIT, r²SCAN relaxation, unfinished (24 atoms, 60 k-points, spin-polarised): 8.0 h on 16 vCPUs (Intel Xeon).", "ABINIT, r²SCAN single point, unfinished (24 atoms, 135 k-points, spin-polarised): 8.0 h on 16 vCPUs (Intel Xeon).", "ABINIT, r²SCAN single point with band energies (12 atoms, 250 k-points, bands at 334 k-points, spin-polarised): 56 min on 16 vCPUs (Intel Xeon).", "Together these used 656 vCPU-hours."]}}